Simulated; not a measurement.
{"formula": "SnGeTe2", "space_group": "R3m", "property": "vacancy", "of": {"defect": "Sn vacancy", "charge": 0}, "method": {"name": "r²SCAN+rVV10 supercell, relaxed in a fixed cell", "program": "dft", "known_error": "In 25 pure metals the vacancy's energy was 0.3 eV from the measured one on average and up to 1.1 eV off, and five vacancies other than O's in compounds with a gap were 0.2 to 1.1 eV too low; no alloy or metallic compound was checked, and of magnetic compounds only two oxides, whose O vacancies were 0.3 and 0.9 eV too high."}, "notes": ["It is in a supercell of 64 atoms that repeats every 12.7 Å.", "In the compound the chemical potential of Sn is at most its element's, and wherever it is lower, the vacancy costs less by as much.", "This functional tends to spread holes that may really be localised, with a distortion and a deep level, and no starting structure was made to localise a single one.", "Only the neutral defect was calculated, though in a crystal with a gap a charged one may cost less.", "The values leave out spin–orbit coupling.", "The remaining notes are on the crystal's structure and ground state.", "With spin–orbit coupling a gap in r²SCAN+rVV10 is usually too narrow, so it needn't be nearer the real one than the gap without."], "caution": "Some of these results are doubtful; see the notes after them.", "structure": {"cell": {"a": 4.184, "c": 24.708}, "sites": [["Sn", "3a", 0, 0, 0], ["Ge", "3a", 0, 0, 0.1752], ["Te", "3a", 0, 0, 0.5974], ["Te", "3a", 0, 0, 0.7841]], "relaxed_in": "r²SCAN+rVV10", "starting_structure": "a calculated one from the Alexandria database"}, "values": {"formation_energy_with_its_atom_put_in_its_element_eV": 0.01, "the_same_with_no_atom_moved_eV": 0.32, "element_as": "grey Sn (space group Fd-3m)", "change_of_net_moment_muB": 0.0}, "ground_state": {"method": "r²SCAN+rVV10", "program": "dft", "energy_above_hull_meV_per_atom": 63, "magnetic_order": "none"}, "notes_on_the_results": {"notes": ["Relaxing moves the nearest atoms: 3 Te by 0.01 Å inwards.", "The crystal's gap in r²SCAN+rVV10 is 0.13 eV, and the vacancy leaves 2.0 holes in the valence band or near it. Electrons or holes crowd the band of so small a cell, and an estimate of that, 0.36 eV, has been taken off the energy. Even so, the vacancy's energy can lie 0.5 eV from a lone one's.", "A learned potential (PET-OMat) gave DFT its first guess. It also pushed the atoms around this vacancy to look for other minima, and the lowest that it reached in that way led DFT to a higher form. Three further starting structures for DFT had a new bond between two of the vacancy's anions. Those gave no clearly lower form. Also relaxed: the same site from a pushed guess, 0.55 eV higher (its largest move is Sn's 2.22 Å and its shortest new contact is Sn–Te at 3.12 Å).", "The remaining notes are on the crystal's structure and ground state.", "Another structure of this formula, one from Alexandria in space group R-3m, lies 27 meV per atom below the crystal.", "In r²SCAN+rVV10, a gap as narrow as this crystal's is often half the real one, or less."]}, "run_times": {"this_property": ["The learned potential PET-OMat, relaxations of a supercell with a vacancy (63 atoms, 1 defect position): 36 s on 16 vCPUs (AMD EPYC).", "r²SCAN+rVV10 relaxation in a fixed cell, 6 runs (9 k-points): from 74 s (64 atoms, 5 steps) to 3.4 min (63 atoms, 7 steps) on 16 vCPUs (AMD EPYC), summing to 12 min.", "r²SCAN+rVV10 single point, 12 runs (63 atoms): from 31 s (9 k-points) to 2.0 min (9 k-points, spin-polarised) on 16 vCPUs (AMD EPYC), summing to 16 min.", "r²SCAN+rVV10 single point, 2 runs (4 atoms): 6 s (144 k-points) and 10 s (432 k-points) on 4 vCPUs (AMD EPYC).", "Together these used 7.7 vCPU-hours.", "Its runs, timed or not, include those on the perfect crystal, but not any shared ones behind its element's energy."]}}